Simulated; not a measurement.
{"formula": "Sc2Co3Si5", "space_group": "Ibam", "property": "surface energy and work function", "of": {"face": "(0 2 1)", "termination": "2 Si, with ScCo at 0.12 Å beneath it as cut"}, "method": {"name": "r²SCAN on a slab", "program": "dft"}, "notes": ["The cut breaks 19.8 Sc–Si (2.79 to 3.02 Å), 11.3 Co–Si (2.26 to 2.42 Å), 11.3 Sc–Co (2.90 to 3.21 Å), 7.1 Si–Si (2.45 to 2.64 Å), 2.8 Sc–Sc (3.62 Å) and 1.4 Co–Co (2.64 Å) bonds per nm², for the two new faces together.", "The slab is bare and stoichiometric. A learned potential (PET-OMat) chose its cut and starting positions, from which r²SCAN relaxed it, with its middle held.", "The remaining notes are on the crystal's structure and ground state.", "A real form can lie above another if it is made at high pressure or temperature. DFT can also misrank two forms, as r²SCAN puts rutile above anatase, and hcp Co above bcc.", "r²SCAN puts the magnetic metals Cr, Fe and Co too low in energy beside many of their compounds, so one that has been made can seem unstable, most of all where that element is among its competing phases."], "caution": "Some of these results are doubtful; see the notes after them.", "values": {"surface_energy_J_per_m2": null, "work_function_eV": null}, "structure": {"cell": {"a": 9.168, "b": 11.201, "c": 5.285}, "sites": [["Sc", "8j", 0.2306, 0.3596, 0], ["Co", "4a", 0, 0, 0.25], ["Co", "8j", 0.0993, 0.6417, 0], ["Si", "4b", 0.5, 0, 0.25], ["Si", "8g", 0, 0.2159, 0.25], ["Si", "8j", 0.1689, 0.0947, 0]], "relaxed_in": "r²SCAN", "starting_structure": "a calculated one from the Materials Project", "slab": {"atoms": 120, "thickness_A": 11.5, "surface_cell": {"a": 9.17, "b": 15.4, "gamma": 90.0}}}, "ground_state": {"method": "r²SCAN", "program": "dft", "energy_above_hull_meV_per_atom": 14, "magnetic_order": "ferromagnetic", "kind_of_order_is_decided_in_this_method": false}, "notes_on_the_results": {"notes": ["The slab, or the cell that it's set against, may not have kept the crystal's state of spins and orbitals. So its figures are unreliable, and none is given as a value.", "The remaining notes are on the crystal's structure and ground state.", "The crystal lies 14 meV per atom above another structure of this formula, one from the Materials Project in space group C2/c.", "The magnetic order is undecided, since the lowest states are too close to rank with confidence. DFT often gives a metal weak moments that the real one lacks, so this one's may not be real.", "In the search of magnetic orders, one start lost its moments as it relaxed, and ended about 12 meV per atom below the ground state that is given, in another structure. So the crystal has a lower form."], "on_the_method": {"known_error": "None applies, since it gives no value."}}, "run_times": {"this_property": ["The learned potential PET-OMat, first guess at the structure, which DFT may not use (20 atoms): 8 s on 4 vCPUs (AMD EPYC).", "The learned potential PET-OMat, screening and relaxations of candidate slabs, 4 runs: from 13 s (at most 96 atoms) to 5.9 min (at most 96 atoms, 12 faces) on 16 vCPUs (AMD EPYC), summing to 8.9 min.", "r²SCAN relaxation in a fixed cell, 5 runs (spin-polarised, cell with vacuum): from 78 s (40 atoms, 28 k-points, 5 steps) to 8.2 min (120 atoms, 12 k-points, 6 steps) on 16 vCPUs (AMD EPYC), summing to 21 min.", "r²SCAN single point, 8 runs: from 37 s (40 atoms, 66 k-points, cell with vacuum) to 7.8 min (120 atoms, 24 k-points, spin-polarised, cell with vacuum) on 16 vCPUs (AMD EPYC), summing to 18 min.", "Together these used 13 vCPU-hours.", "These runs were for 3 cuts of its faces together."]}}